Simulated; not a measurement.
{"formula": "BaNi2Ge2", "space_group": "Pnma", "property": "surface energy and work function", "of": {"face": "(1 1 0)", "termination": "Ge, with Ba at 0.59 Å beneath it as cut"}, "method": {"name": "r²SCAN on a slab", "program": "dft", "known_error": "In our r²SCAN tests, work functions were 0.2 eV too low on average and up to 0.7 (37 faces of 16 crystals), and five elements' mean surface energies within 21% of measurement; compounds' are untested."}, "notes": ["The slab has no spin, so any moment that Ni would take up at the face is left out.", "The surface stress is rough: in our test on one face of a metal, it went from 0.8 to 1.9 N/m with the mesh and the thickness.", "The cut breaks 16.5 Ba–Ge (3.34 to 3.89 Å), 8.2 Ba–Ni (3.37 to 3.75 Å), 6.6 Ni–Ge (2.36 Å), 3.3 Ba–Ba (4.15 Å), 3.3 Ge–Ge (2.80 Å) and 3.3 Ni–Ni (2.74 Å) bonds per nm², for the two new faces together.", "The slab is bare and stoichiometric. A learned potential (PET-OMat) chose its cut and starting positions, from which r²SCAN relaxed it. A reconstruction may have been missed, and no other thickness was tried."], "structure": {"cell": {"a": 8.301, "b": 11.578, "c": 4.265}, "sites": [["Ba", "4c", 0.1407, 0.25, 0.2429], ["Ni", "8d", 0.1451, 0.5018, 0.8468], ["Ge", "8d", 0.0988, 0.5774, 0.3376]], "relaxed_in": "r²SCAN", "starting_structure": "a calculated one from the Open Quantum Materials Database", "slab": {"atoms": 40, "thickness_A": 13.5, "surface_cell": {"a": 4.27, "b": 14.25, "gamma": 90.0}}}, "values": {"surface_energy_J_per_m2": 0.91, "work_function_eV": 3.79, "tensile_surface_stress_averaged_over_directions_N_per_m": 0.7, "outer_atoms_move_out_from_slab_middle_A": {"Ge": -0.13}}, "ground_state": {"method": "r²SCAN", "program": "dft", "energy_above_hull_meV_per_atom": 0, "magnetic_order": "none"}, "run_times": {"this_property": ["The learned potential PET-OMat, first guess at the structure, which DFT may not use (20 atoms): 11 s on 4 vCPUs (AMD EPYC).", "The learned potential PET-OMat, screening and relaxations of candidate slabs, 3 runs (at most 112 atoms): from 76 s (1 face) to 4.5 min (13 faces) on 16 vCPUs (AMD EPYC), summing to 7.7 min.", "r²SCAN relaxation in a fixed cell, 3 runs (40 atoms, cell with vacuum): from 49 s (36 k-points, 4 steps) to 87 s (27 k-points, 5 steps) on 16 vCPUs (AMD EPYC), summing to 3.3 min.", "r²SCAN single point, 6 runs: from 44 s (20 atoms, 520 k-points) to 1.8 min (40 atoms, 294 k-points) on 16 vCPUs, summing to 6.6 min.", "Together these used 4.7 vCPU-hours.", "These runs were for 3 cuts of its faces together."]}}